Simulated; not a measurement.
{"material": "amorphous SiO₂/largely crystalline HfO₂ with an oxide layer of 50% Nb and 50% P", "family": "dipole layers between amorphous silica and largely crystalline hafnia", "design": {"dopant": "P", "codopant": "Nb", "share": 50}, "added_cations_1e14_per_cm2": {"Nb": 3.63, "P": 3.63}, "method": "Learned potentials made this structure. NEP89 quenched the two films, and PET-MAD relaxed them, and then, with every mass set to 25 u, melted the middle of the stack at 5000 K, held it at 3200 K for 4.5 ps, cooled it to 1400 K in 9 ps and then to 100 K, and relaxed it. r²SCAN at 500 eV (PAW, Γ point, dipole correction) then relaxed it for up to 12 steps, towards 0.12 eV/Å. Atoms tagged 0 stayed where the potentials put them, and those tagged 2 moved as one body. The undoped stacks' and crystalline oxides' values were calculated beforehand in the DFT code, with the same PAW files. A threshold shift is the vacuum step of a blank, which is the same stack with a layer of HfO₂, less this stack's. In trials with P alone, no chain of bonds joined the silica to the hafnia in 3 of 16 cells. The shift of such a cell is that of two separate faces with the oxide between them, and not of a bonded gate stack.", "check_against_measurements": "This method missed its check: for six elements, differences between mean shifts were 0.32 V off, where 0.25 was allowed and predicting no change gives 0.44. That supports a large change's direction, and not its size. The other quantities are unchecked. No measured shift was compared for Nb. No measured shift was compared for P.", "limits": "There is no silicon channel, gate metal or fixed charge, and the layer was put at the interface by hand. The potentials have no explicit long-range electrostatics. PET-MAD's energies favour large dipoles more than r²SCAN's do, so it probably exaggerates differences between layers. The slab's free faces can set its gap. The melt's height is fixed by an assumed volume for each oxide, which the added thickness mostly repeats.", "note": "This is one small glass. Its step scatters from glass to glass by 0.6 to 1.2 V, depending on the layer, so only the mean of many is a prediction. A state's shares are as the DFT code divides it among the atoms, and another division would give other shares.", "zero_of_the_shifts": "The blank only adds HfO₂ to HfO₂, which should shift nothing, yet its vacuum step lies 0.26 ± 0.05 V from that of the stack with no layer, for an unknown cause. So the zero of these shifts is unsure by about that much, and those from the blank were mostly more negative than the measured ones.", "threshold_shift_of_all_cells_V": {"mean": -0.368, "standard_error": 0.099, "cells": 125, "mean_from_the_stack_with_no_layer": -0.098}, "r2SCAN": {"vacuum_step_hafnia_less_silica_eV": -0.597, "slab_gap_eV": 3.083, "highest_filled_state_shares": {"Si": 0.0, "O": 0.93, "Hf": 0.07, "P": 0.0, "Nb": 0.0}, "lowest_empty_state_shares": {"Si": 0.0, "O": 0.31, "Hf": 0.0, "P": 0.01, "Nb": 0.67}, "threshold_shift_V": -1.186, "largest_force_left_eV_per_angstrom": 0.065, "dopants": {"Nb": {"effective_coordination_number": 4.09, "oxygen_bond_angstrom": 1.88, "share_of_its_oxygens_on_Si": 0.21, "share_of_its_oxygens_on_Hf": 0.21}, "P": {"effective_coordination_number": 3.93, "oxygen_bond_angstrom": 1.531, "share_of_its_oxygens_on_Si": 0.2, "share_of_its_oxygens_on_Hf": 0.47}}, "Si_O_Si_bridges": 45, "oxygens_on_one_Si": 6, "O_O_bonds": 0}, "structure_from_the_learned_potentials": {"cell_angstrom": [10.5, 10.5, 30.0], "elements": "Si Si Si O O Si O Si O O O O O Si O Si O Si O O O Si O O Si O O O O O Si Si Si O Si Si O Si O O O O Si O Si O O O O O Si Si O O O Si Si O O O Si O O Si O O O O O O O O O O Hf O Hf Hf Hf O O Hf O O O O O O Hf Hf O Hf Hf O O Hf Hf O O Hf Hf Hf O O O Hf O Hf O Hf Hf O O O O O Hf O O Hf O O O O O O O O O O Hf O O O O O Hf O O Hf O O O Hf P O O O O P O O O O O P O O O P Nb Nb Nb O O O O O O O Nb O", "tags": "0111111110000101010111011111001000110011111001111100000000010000100101112111222211211221122121221212212121112212111211221111212112112221212222211111111111111111111111111111", "positions_angstrom": [[6.223, 4.49, 6.504], [6.253, 4.365, 9.582], [8.399, 2.527, 10.514], [4.711, 4.358, 12.816], [8.749, 7.644, 12.877], [1.354, 5.776, 10.64], [1.002, 4.956, 9.294], [9.602, 7.402, 11.525], [0.03, 6.062, 11.566], [4.187, 0.811, 5.853], [7.568, 8.087, 5.955], [6.368, 3.982, 8.031], [7.666, 4.291, 5.756], [5.421, 7.972, 12.12], [9.73, 7.758, 7.436], [5.034, 4.698, 14.347], [4.166, 2.169, 8.047], [7.573, 1.258, 13.172], [9.373, 4.705, 7.69], [8.543, 1.882, 12.004], [3.342, 9.84, 14.147], [5.522, 0.289, 11.472], [4.89, 8.663, 6.308], [0.086, 8.685, 11.369], [7.757, 8.583, 13.751], [7.172, 5.653, 9.658], [6.452, 7.783, 10.934], [6.906, 10.377, 10.708], [3.679, 10.112, 8.146], [10.27, 10.38, 7.163], [7.48, 0.147, 9.218], [9.988, 9.17, 8.177], [6.169, 7.696, 6.764], [6.127, 0.39, 8.328], [7.238, 7.235, 9.673], [4.096, 5.215, 11.576], [9.416, 6.224, 5.406], [9.2, 7.764, 5.901], [9.631, 3.465, 10.07], [2.504, 4.981, 11.47], [4.801, 9.441, 11.944], [8.793, 7.392, 10.127], [1.407, 8.726, 10.359], [8.571, 9.499, 8.854], [10.389, 3.931, 8.702], [6.26, 8.016, 13.506], [8.388, 1.469, 9.292], [6.941, 3.242, 10.517], [1.997, 7.216, 10.245], [7.958, 10.18, 13.445], [9.216, 4.729, 6.06], [3.746, 9.859, 6.526], [6.428, 7.874, 8.387], [5.076, 3.48, 5.898], [2.205, 9.547, 5.986], [0.645, 10.102, 5.83], [0.906, 2.618, 6.161], [0.977, 9.071, 8.797], [0.717, 1.18, 5.358], [4.792, 4.722, 10.2], [3.995, 2.358, 6.427], [5.842, 6.102, 6.465], [2.51, 2.918, 6.035], [4.596, 0.791, 8.809], [4.542, 1.016, 10.401], [0.59, 2.769, 7.781], [10.373, 3.712, 5.484], [2.281, 9.677, 11.326], [10.183, 8.895, 5.135], [9.6, 4.621, 15.089], [6.01, 1.248, 12.685], [4.378, 6.762, 11.986], [9.758, 4.614, 23.043], [6.36, 1.056, 19.041], [7.993, 4.993, 19.311], [4.595, 5.931, 21.143], [1.009, 0.478, 23.336], [6.258, 8.387, 24.433], [2.754, 3.14, 24.435], [6.258, 9.861, 23.044], [4.161, 3.14, 20.261], [10.074, 1.819, 20.641], [6.257, 1.888, 22.85], [1.165, 3.237, 21.086], [4.226, 6.504, 17.814], [4.506, 1.844, 24.808], [1.007, 1.849, 24.808], [0.71, 4.423, 17.612], [6.009, 2.07, 20.748], [9.757, 3.142, 24.435], [2.759, 9.864, 23.049], [9.703, 7.354, 20.8], [6.254, 3.139, 24.435], [9.384, 3.524, 19.778], [1.007, 7.097, 24.809], [9.76, 8.391, 24.437], [4.915, 10.359, 18.069], [2.758, 1.891, 22.85], [6.021, 9.062, 19.224], [4.507, 0.477, 23.335], [4.505, 5.725, 23.328], [7.801, 10.096, 19.51], [6.26, 7.137, 22.846], [6.493, 3.822, 19.914], [8.003, 1.844, 24.806], [1.26, 10.144, 19.067], [7.982, 8.371, 15.37], [2.726, 1.802, 20.674], [8.008, 7.094, 24.802], [1.006, 5.73, 23.332], [6.002, 7.574, 20.695], [1.003, 4.291, 24.862], [9.766, 6.119, 19.196], [2.626, 5.447, 19.545], [3.22, 0.217, 19.168], [4.506, 4.285, 24.856], [0.762, 4.632, 19.71], [1.129, 0.773, 13.9], [9.763, 1.893, 22.852], [2.758, 8.389, 24.435], [1.109, 0.507, 21.264], [7.8, 4.155, 17.222], [8.027, 8.555, 20.779], [7.967, 1.013, 21.104], [8.006, 4.286, 24.857], [8.856, 0.094, 16.006], [9.76, 9.863, 23.048], [8.105, 5.92, 21.186], [0.853, 6.024, 21.248], [6.256, 4.611, 23.043], [2.624, 7.246, 20.652], [0.416, 9.052, 14.641], [4.509, 7.092, 24.802], [2.756, 7.14, 22.848], [9.768, 7.143, 22.849], [4.518, 0.829, 21.292], [8.006, 5.726, 23.331], [0.878, 8.49, 20.42], [2.754, 4.613, 23.046], [8.007, 0.475, 23.335], [4.509, 9.534, 24.86], [8.006, 9.535, 24.861], [1.01, 9.539, 24.865], [4.663, 4.931, 19.321], [4.018, 2.847, 16.489], [2.397, 7.173, 16.195], [4.781, 3.328, 15.197], [2.356, 8.037, 18.547], [2.271, 7.402, 13.677], [3.335, 7.637, 17.427], [4.339, 3.831, 17.58], [7.708, 2.243, 14.476], [1.216, 1.746, 19.163], [4.09, 5.97, 14.811], [1.147, 10.263, 17.044], [7.889, 9.478, 16.486], [6.604, 5.01, 14.633], [2.535, 2.902, 16.082], [8.407, 8.936, 17.806], [2.593, 6.467, 14.797], [1.895, 9.558, 13.307], [7.964, 3.912, 15.434], [0.794, 3.821, 15.953], [1.724, 5.219, 14.801], [4.063, 8.872, 16.95], [4.444, 1.445, 16.796], [6.505, 10.059, 16.606], [4.189, 8.376, 20.835], [6.355, 6.245, 19.182], [10.403, 2.23, 15.866], [0.243, 0.185, 15.515], [9.737, 0.197, 19.35]]}, "structure_after_r2SCAN": {"cell_angstrom": [10.5, 10.5, 30.0], "elements": "Si Si Si O O Si O Si O O O O O Si O Si O Si O O O Si O O Si O O O O O Si Si Si O Si Si O Si O O O O Si O Si O O O O O Si Si O O O Si Si O O O Si O O Si O O O O O O O O O O Hf O Hf Hf Hf O O Hf O O O O O O Hf Hf O Hf Hf O O Hf Hf O O Hf Hf Hf O O O Hf O Hf O Hf Hf O O O O O Hf O O Hf O O O O O O O O O O Hf O O O O O Hf O O Hf O O O Hf P O O O O P O O O O O P O O O P Nb Nb Nb O O O O O O O Nb O", "tags": "0111111110000101010111011111001000110011111001111100000000010000100101112111222211211221122121221212212121112212111211221111212112112221212222211111111111111111111111111111", "positions_angstrom": [[6.223, 4.49, 6.504], [6.27, 4.357, 9.577], [8.407, 2.509, 10.506], [4.728, 4.26, 12.716], [8.738, 7.553, 12.805], [1.378, 5.75, 10.607], [1.022, 4.944, 9.255], [9.625, 7.352, 11.48], [0.05, 6.015, 11.522], [4.187, 0.811, 5.853], [7.568, 8.087, 5.955], [6.368, 3.982, 8.031], [7.666, 4.291, 5.756], [5.433, 7.924, 12.08], [9.73, 7.758, 7.436], [5.022, 4.559, 14.264], [4.166, 2.169, 8.047], [7.577, 1.162, 13.133], [9.373, 4.705, 7.69], [8.546, 1.819, 11.974], [3.374, 9.656, 14.122], [5.515, 0.247, 11.452], [4.89, 8.663, 6.308], [0.115, 8.632, 11.353], [7.764, 8.494, 13.69], [7.188, 5.645, 9.657], [6.506, 7.777, 10.924], [6.907, 10.365, 10.69], [3.679, 10.112, 8.146], [10.27, 10.38, 7.163], [7.48, 0.148, 9.208], [9.988, 9.17, 8.177], [6.169, 7.696, 6.764], [6.127, 0.39, 8.328], [7.264, 7.225, 9.655], [4.108, 5.161, 11.519], [9.416, 6.224, 5.406], [9.2, 7.764, 5.901], [9.642, 3.452, 10.07], [2.516, 4.94, 11.425], [4.802, 9.385, 11.886], [8.834, 7.369, 10.068], [1.426, 8.699, 10.339], [8.571, 9.499, 8.854], [10.389, 3.931, 8.702], [6.253, 7.956, 13.472], [8.38, 1.475, 9.266], [6.958, 3.243, 10.52], [2.013, 7.189, 10.204], [7.981, 10.088, 13.38], [9.216, 4.729, 6.06], [3.746, 9.859, 6.526], [6.428, 7.874, 8.387], [5.076, 3.48, 5.898], [2.205, 9.547, 5.986], [0.645, 10.102, 5.83], [0.906, 2.618, 6.161], [0.977, 9.071, 8.797], [0.717, 1.18, 5.358], [4.789, 4.698, 10.128], [3.995, 2.358, 6.427], [5.842, 6.102, 6.465], [2.51, 2.918, 6.035], [4.596, 0.791, 8.809], [4.539, 1.003, 10.398], [0.59, 2.769, 7.781], [10.373, 3.712, 5.484], [2.31, 9.653, 11.274], [10.183, 8.895, 5.135], [9.576, 4.525, 14.999], [6.008, 1.176, 12.677], [4.411, 6.703, 11.92], [9.701, 4.42, 22.909], [6.299, 0.871, 18.908], [7.943, 4.803, 19.195], [4.548, 5.733, 21.006], [0.952, 0.286, 23.202], [6.2, 8.194, 24.299], [2.696, 2.947, 24.301], [6.2, 9.668, 22.91], [4.114, 2.945, 20.133], [10.022, 1.635, 20.506], [6.2, 1.695, 22.716], [1.107, 3.044, 20.949], [4.147, 6.282, 17.69], [4.448, 1.651, 24.674], [0.95, 1.656, 24.674], [0.706, 4.28, 17.465], [5.949, 1.876, 20.621], [9.7, 2.949, 24.301], [2.702, 9.67, 22.916], [9.655, 7.168, 20.674], [6.197, 2.946, 24.301], [9.343, 3.328, 19.635], [0.95, 6.904, 24.675], [9.703, 8.198, 24.303], [4.87, 10.172, 17.942], [2.701, 1.698, 22.716], [5.971, 8.881, 19.105], [4.45, 0.284, 23.201], [4.448, 5.532, 23.194], [7.749, 9.917, 19.4], [6.203, 6.944, 22.712], [6.448, 3.632, 19.805], [7.946, 1.651, 24.672], [1.213, 9.944, 18.972], [8.029, 8.223, 15.283], [2.681, 1.615, 20.545], [7.951, 6.901, 24.668], [0.95, 5.537, 23.198], [5.97, 7.371, 20.559], [0.946, 4.098, 24.728], [9.71, 5.928, 19.072], [2.579, 5.236, 19.432], [3.181, 0.028, 19.029], [4.449, 4.092, 24.722], [0.709, 4.446, 19.582], [1.223, 0.687, 13.877], [9.706, 1.7, 22.718], [2.701, 8.196, 24.301], [1.066, 0.312, 21.127], [7.774, 3.987, 17.137], [7.977, 8.371, 20.657], [7.906, 0.825, 20.975], [7.948, 4.093, 24.724], [8.87, -0.067, 15.98], [9.703, 9.67, 22.914], [8.044, 5.739, 21.057], [0.791, 5.825, 21.115], [6.199, 4.418, 22.909], [2.585, 7.035, 20.53], [0.387, 8.978, 14.516], [4.452, 6.899, 24.668], [2.699, 6.947, 22.714], [9.711, 6.95, 22.715], [4.465, 0.634, 21.157], [7.949, 5.532, 23.197], [0.831, 8.29, 20.315], [2.697, 4.42, 22.913], [7.95, 0.282, 23.201], [4.452, 9.341, 24.726], [7.949, 9.342, 24.727], [0.952, 9.346, 24.731], [4.619, 4.727, 19.194], [3.994, 2.651, 16.346], [2.335, 6.998, 16.079], [4.747, 3.165, 15.061], [2.299, 7.843, 18.424], [2.255, 7.273, 13.574], [3.282, 7.438, 17.314], [4.348, 3.598, 17.46], [7.717, 2.112, 14.448], [1.164, 1.55, 19.039], [4.061, 5.821, 14.718], [1.155, 10.101, 16.94], [7.895, 9.306, 16.412], [6.583, 4.888, 14.56], [2.506, 2.74, 15.968], [8.377, 8.721, 17.723], [2.562, 6.318, 14.677], [1.921, 9.481, 13.263], [7.953, 3.798, 15.354], [0.779, 3.682, 15.81], [1.704, 5.061, 14.635], [4.042, 8.654, 16.84], [4.401, 1.233, 16.612], [6.504, 9.872, 16.5], [4.146, 8.161, 20.686], [6.308, 6.052, 19.037], [10.345, 2.108, 15.733], [0.247, 0.088, 15.451], [9.693, -0.005, 19.232]]}, "run_times": ["melt and quench of 2 cells with the learned potential PET-MAD, 64 runs (172 atoms): 2,159 to 6,848 s each on 4 vCPUs (AMD EPYC, Intel Xeon).", "r²SCAN relaxation, 127 runs (172 atoms): 137 to 785 s each on 16 vCPUs (AMD EPYC, Intel Xeon).", "HSE06 single point, 4 runs (172 atoms): 536 to 922 s each on 16 vCPUs (AMD EPYC, Intel Xeon)."]}